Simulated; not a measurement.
{"formula": "PdRhIrO6", "space_group": "P-31c", "property": "band gap", "method": {"name": "HSE06, without phonons or spin–orbit coupling", "program": "dft", "known_error": "In our tests HSE06 and r²SCAN disagreed on which magnets are half-metals, as on Co₂MnSi and Co₂FeSi, and we have no test of one spin's gap against measurement."}, "notes": ["HSE06 exaggerates a metal's splitting of the spins, and can make a half-metal of one that really has no such gap, or no moments.", "The calculation keeps the crystal's symmetry, so it could miss a gap that needs orbitals or charges to order, or atoms to pair.", "Spin–orbit coupling, which is left out, can open a gap in a partly filled 4d or 5d shell.", "An atomic sphere holds only a third to three quarters of a 4d or 5d ion's spin.", "The remaining notes are on the crystal's structure and ground state.", "Without a U, r²SCAN can turn an insulating oxide or halide with moments into a metal.", "The magnetic orders were compared without spin–orbit coupling, which is strong on Rh and Ir, and can change which is lowest.", "r²SCAN can give a metal moments that are too large, or that the real one lacks, and can choose the wrong order."], "structure": {"cell": {"a": 5.067, "c": 8.633}, "sites": [["Pd", "2b", 0, 0, 0], ["Rh", "2c", "1/3", "2/3", 0.25], ["Ir", "2d", "2/3", "1/3", 0.25], ["O", "12i", 0.0036, 0.3563, 0.6248]], "relaxed_in": "r²SCAN", "starting_structure": "a calculated one from the Alexandria database"}, "values": {"band_gap_eV": 0.0, "gap_of_one_spin_eV": 1.53, "sizes_of_the_largest_moments_within_atomic_spheres_μB": {"Ir": 0.81, "Pd": 0.47, "Rh": 0.26, "O": 0.17}}, "ground_state": {"method": "r²SCAN", "program": "dft", "energy_above_hull_meV_per_atom": 110, "band_gap_eV": 0.0, "band_gap_with_spin_orbit_eV": 0.0, "magnetic_order": "ferromagnetic"}, "notes_on_the_results": {"notes": ["The valence and conduction bands overlap, by at least 0.37 eV.", "It is a half-metal in HSE06: the majority spin has a gap of 1.53 eV, with the Fermi level about 0.8 eV above the gap's lower edge.", "In r²SCAN it isn't a half-metal.", "The remaining notes are on the crystal's structure and ground state.", "The Pd, Rh and Ir ions lie on a symmetry axis and, by a rough count from the net moment, may have their d level partly filled, and no run started from a Jahn–Teller distortion that alternates from ion to ion. So r²SCAN could have missed a gap that needs such a distortion, or an order of the orbitals or charges.", "Spin–orbit coupling takes the ground state's density of states at the Fermi level from 0.24 to 0.37 per eV per atom."]}, "run_times": {"this_property": ["HSE06 single point with band energies, 2 runs (18 atoms, 81 k-points, bands at 15 k-points, spin-polarised): 2.3 to 3.1 min each on 16 vCPUs (Intel Xeon).", "PBEsol+U single point, 8 runs (18 atoms, 18 k-points, spin-polarised): 9 to 23 s each on 4 vCPUs (Intel Xeon), summing to 2.0 min.", "PBEsol+U search for the lowest filling of the orbitals (18 atoms, 18 k-points, spin-polarised, light settings): 22 s on 4 vCPUs (Intel Xeon).", "Together these used 95 vCPU-minutes."]}}